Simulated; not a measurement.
{"formula": "YbRuIrSi2", "space_group": "I-4m2", "property": "Bader charges", "method": {"name": "r²SCAN, with Bader's analysis of the density", "program": "our DFT code", "known_error": "In our tests on over 100 crystals, our DFT code's and VASP's mean charges of an element differed by 0.01 e in the median, and by about 0.3 e at most, in perchlorates, where our DFT code's match a calculation with all the electrons."}, "notes": ["A Bader charge is not an oxidation state: in a salt it's usually smaller, and in an alloy it also counts how the atoms share the space.", "Our own script averages the atoms' charges, and gives any maximum of the density on a bond between two like atoms of a non-metal or metalloid to those atoms.", "Electrons between the atoms, as in an electride, count as an atom's unless the density has a maximum there.", "The values leave out spin–orbit coupling.", "The remaining notes are on the crystal's structure and ground state.", "r²SCAN binds trivalent Yb too weakly, by about 0.6 eV for each Yb atom beyond its usual error, and divalent YbCl₂ by 0.4, in our tests against measurement. It also puts Yb's filled 4f levels too high, which narrows the gap of a compound of divalent Yb or closes it."], "caution": "The crystal's structure or ground state is in some doubt; see the notes after the results.", "values": {"mean_charges_e": {"Yb": 1.55, "Ru": -0.95, "Ir": -1.84, "Si": 0.62}, "mean_basin_volumes_Å3": {"Yb": 14.9, "Ru": 18.9, "Ir": 22.6, "Si": 12.8}}, "structure": {"cell": {"a": 4.115, "c": 9.699}, "sites": [["Yb", "2a", 0, 0, 0], ["Ru", "2c", 0, 0.5, 0.25], ["Ir", "2d", 0, 0.5, 0.75], ["Si", "4e", 0, 0, 0.3715]], "relaxed_in": "r²SCAN", "starting_structure": "a calculated one from the Open Quantum Materials Database"}, "ground_state": {"method": "r²SCAN", "program": "our DFT code", "energy_above_hull_meV_per_atom": 0, "magnetic_order": "ferromagnetic"}, "notes_on_the_results": {"notes": ["The remaining notes are on the crystal's structure and ground state.", "DFT often gives a metal weak moments that the real one lacks, so this one's may not be real.", "Spin–orbit coupling takes the ground state's density of states at the Fermi level from 0.82 to 1.41 per eV per atom. So large a change may come from a sharp peak, and is then unreliable.", "Spin–orbit coupling takes the ground state's largest spin moment from 0.33 to 0.21 μB."]}, "run_times": {"this_property": ["Our DFT code, r²SCAN single point with Bader charges (5 atoms, 1,152 k-points, spin-polarised): 4.5 min on 4 vCPUs (Intel Xeon)."]}}